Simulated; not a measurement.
{"formula": "Sr4NCl5", "space_group": "C2/m", "property": "orbital make-up of the electronic states", "method": {"name": "r²SCAN+rVV10, with Löwdin's projections of the states", "program": "our DFT code", "known_error": "In our tests on 61 crystals, our DFT code and VASP agreed within 0.05 eV on a centre and 1 point on a share nine times in ten, but another choice of orbitals often changes a share by 10 to 60% of itself, and typically moves a centre by 0.1 eV, or by 0.3 for an early metal's d and 0.7 for a metal's p."}, "notes": ["Our DFT code projects the states on free atoms' orbitals, made orthogonal by Löwdin's method, and our own script averages over energy, so counts and shares are approximate.", "A shell's centre is the mean energy of the middle 80% of its filled states, over all its element's atoms, and its marks are the means around their 10% and 90% points. Its count includes its share of the bonds, so a formally empty shell has one too.", "What a shell has below the lowest energy that is counted, as in the 2s bands of N, O and F, is left out, so its count can be short.", "Energies are from the valence-band top, and states are counted down to −12 eV. A shell may have gaps between its marks, so its centre is a mean and needn't be a level. Weight in a distant band can pull a mark far out, and the centre too.", "The shares of the highest filled and the lowest empty state are means over any states that are degenerate with them. Those within 0.3 eV can differ, since a flatter band nearby can outweigh that state.", "The rest of the states lies in shells that aren't named, such as most elements' outer s, or in no orbital, as between the atoms. Most metals' empty p shells aren't projected on, so their neighbours' counts and shares take in part of that weight.", "The empty d shell of Sr is projected on for the shares, and not for the counts.", "The d shell of Sr is wide enough to take in part of the neighbours' states, so its weight in the filled states can be too high.", "The remaining notes are on the crystal's structure and ground state.", "The gap of a halide in r²SCAN+rVV10 is typically 25 to 35% too narrow, by our tests."], "structure": {"cell": {"a": 17.846, "b": 4.113, "c": 7.932, "beta": 107.95}, "sites": [["Sr", "4i", 0.1566, 0, 0.1129], ["Sr", "4i", 0.5005, 0, 0.2262], ["N", "2a", 0, 0, 0], ["Cl", "2c", 0, 0, 0.5], ["Cl", "4i", 0.3301, 0, 0.1392], ["Cl", "4i", 0.3313, 0, 0.6347]], "relaxed_in": "r²SCAN+rVV10", "starting_structure": "a calculated one from the Alexandria database"}, "values": {"filled_shells": {"N 2p": {"electrons_per_atom": 4.9, "centre_eV": -0.31, "lower_mark_eV": -0.5, "upper_mark_eV": -0.1}, "Cl 3p": {"electrons_per_atom": 5.7, "centre_eV": -3.89, "lower_mark_eV": -4.7, "upper_mark_eV": -3.2}}, "shares_within_0.3_eV_of_the_valence_band_top_percent": {"N 2p": 72, "Sr 4d": 21, "Cl 3p": 2, "the rest": 5}, "shares_within_0.3_eV_of_the_conduction_band_bottom_percent": {"Sr 4d": 90, "Cl 3p": 4, "the rest": 6}, "shares_of_the_highest_filled_state_percent": {"N 2p": 78, "Sr 4d": 18, "the rest": 4}, "shares_of_the_lowest_empty_state_percent": {"Sr 4d": 91, "Cl 3p": 3, "the rest": 6}}, "ground_state": {"method": "r²SCAN+rVV10", "program": "our DFT code", "energy_above_hull_meV_per_atom": 89, "magnetic_order": "none"}, "run_times": {"this_property": ["Our DFT code, r²SCAN+rVV10 single point with density of states, 2 runs (10 atoms, 196 k-points, 1,568-point k-mesh for the density of states): 24 s to 2.6 min each on 16 vCPUs.", "Of these, the runs added for the analysis of the shells (methods run: r²SCAN+rVV10) used 42 vCPU-minutes.", "Of these, the runs added for the analysis of the band edges (methods run: r²SCAN+rVV10) used 6.4 vCPU-minutes.", "A calculation may also rest on runs that weren't added for it."]}}